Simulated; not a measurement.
{"formula": "Nb3Sn", "space_group": "Pm-3n", "property": "a structure, formation energy and energy above competing phases from up to four learned potentials", "method": {"name": "a look by learned potentials, starting from the crystal as relaxed in r²SCAN", "program": "UPET 0.3.1; MACE 0.3.16; ASE 3.30", "run_in": "the learned potential PET-OMATPES", "as_run": ["Learned potentials relaxed the crystal again, with its symmetry kept, so the structure and all values here come from their relaxations and not from DFT's. They give no moments and no gap. This is PET-OMATPES's structure."], "in_general": "Up to four learned potentials, and not DFT, relax the crystal, its elements and its likeliest competing phases: PET-MAD 1.6 and PET-OMATPES, which learned r²SCAN, and PET-OMat and MACE-MPA-0, which learned PBE. The first that suits it gives the values. None has dispersion or tells magnetic orders apart. For nine in ten dense, nonmagnetic crystals, volume was within 1% of r²SCAN's, and energy above competing phases within 25 meV per atom. ASE relaxes each structure, and our own scripts compare their energies. A gas is taken as a solid, with a fixed correction to r²SCAN's gas in the potentials that learned that functional."}, "notes": ["potential | learned from | space group | volume (Å³ per atom) | formation energy (eV per atom) | height above the lowest mixture (meV per atom)", "Fixed settings of the potentials' relaxations of a crystal and its competing phases, unless a run says otherwise: BFGS moves the atoms and the cell together, in steps of up to 0.15 Å, until the forces are under 0.003 eV/Å or ten energies in a row lie within 0.04 meV per atom. It stops after 300 steps, or fewer in a cell of over 20 atoms, and has then settled only if its energy moved by under 2 meV per atom in the last fifth of those steps."], "caution": "Some of these results are doubtful; see the notes after them.", "structure": {"cell": {"a": 5.304}, "sites": [["Nb", "6c", 0.25, 0, 0.5], ["Sn", "2a", 0, 0, 0]], "relaxed_in": "r²SCAN", "starting_structure": "a measured one from the Crystallography Open Database"}, "values": {"volume_in_a_learned_potential_at_its_own_relaxed_structure_in_Å³_per_atom": 18.87, "formation_energy_in_a_learned_potential_at_its_own_relaxed_structures_in_eV_per_atom": -0.218, "energy_above_competing_phases_in_a_learned_potential_at_its_own_relaxed_structures_in_meV_per_atom": -80}, "notes_on_the_results": {"notes": ["Learned potentials relaxed the crystal again, with its symmetry kept, so the structure and all values here come from their relaxations and not from DFT's. They give no moments and no gap. This is PET-OMATPES's structure.", "Relaxed Nb₃Sn: space group Pm-3n, 8 atoms in the primitive cell, 18.87 Å³ per atom, 8.74 g/cm³", "{\"group\": \"Pm-3n\", \"cell\": {\"a\": 5.325}, \"sites\": [[\"Nb\", \"6c\", 0.25, 0, 0.5], [\"Sn\", \"2a\", 0, 0, 0]]}", "Neighbours: Nb has 10 Nb (2 at 2.66 and 8 at 3.26 Å) and 4 Sn at 2.98 Å. Sn has 12 Nb at 2.98 Å [icosahedron].", "PET-OMATPES | r²SCAN | Pm-3n | 18.87 | −0.218 | −80", "PET-OMat | PBE | Pm-3n | 18.92 | −0.176 | −51", "MACE-MPA-0 | PBE | Pm-3n | 19.02 | −0.198 | −77", "Each potential's energies are on its own scale. It relaxed the elements too, and the listed phases that were likeliest to compete: 4 compounds of other formulas. In PET-OMATPES the energy above these competing phases is −80 meV per atom, which is the height above the mixture.", "PET-MAD is left out, since it learned from calculations without spin. Given the above, the following numbers count as no result, and can be far off. PET-MAD gave a volume of 18.78 Å³ per atom, a formation energy of −0.222 eV per atom and a height of −102 meV per atom above the lowest mixture.", "The lowest mixture isn't listed, since one of its compounds is held out so that predictions can be checked on it.", "Relaxing the crystal took 2 steps in PET-OMATPES (from PET-MAD's result), 2 steps in PET-OMat and 3 steps in MACE-MPA-0."]}, "run_times": {"this_calculation": ["The learned potentials MACE-MPA-0, PET-MAD, PET-OMat and PET-OMATPES, relaxation in each, 9 runs: from 18 s (2 atoms) to 28 s (7 atoms) on 4 vCPUs, summing to 3.4 min."]}}